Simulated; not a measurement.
{"formula": "ScFePH", "space_group": "P4/nmm", "property": "electric field gradients and quadrupole couplings", "method": {"name": "r²SCAN", "program": "dft", "known_error": "In our tests on 74 crystals, none a known magnet or with a U, 83 quadrupole couplings lay typically 10% from the measured ones, but small ones can be far off, and in four salts with nearly degenerate d orbitals Fe's Mössbauer splittings were mostly 1.6 to 3 times too large."}, "notes": ["The gradients are for atoms at rest. Vzz is the tensor's principal value of largest size. A coupling is the size of eQVzz/h, for the isotope's tabulated quadrupole moment Q (Stone, IAEA, INDC(NDS)-0833, 2021).", "The gradients are those of the magnetic state, whose order, uneven filling of the orbitals or slight distortion can give a site a gradient or an asymmetry that the structure's symmetry forbids. Where it makes a site's atoms differ, the largest is given. An NQR line leaves out the hyperfine field of that order, which would split it.", "Our tests had no ²H.", "The remaining notes are on the crystal's structure and ground state.", "In square sheets of Fe in tetrahedra, r²SCAN gives moments that are too large, and often a gap. Real crystals with such sheets are mostly metals, with smaller moments or, as in FeSe and LiFeAs, no magnetic order.", "r²SCAN can give a metal moments that are too large, or that the real one lacks, and can choose the wrong order."], "caution": "Some of these results are doubtful; see the notes after them.", "values": {"sites": {"Sc": {"Vzz_1e21_V_per_m2": 1.31, "asymmetry": 0.0, "Vzz_axis": "along c", "isotope": "45Sc", "quadrupole_coupling_size_MHz": 6.95, "highest_NQR_line_MHz": 1.49}, "Fe": {"Vzz_1e21_V_per_m2": 2.67, "asymmetry": 0.0}, "P": {"Vzz_1e21_V_per_m2": 0.83, "asymmetry": 0.0}, "H": {"Vzz_1e21_V_per_m2": -0.05, "asymmetry": 0.0, "isotope": "2H", "quadrupole_coupling_size_MHz": 0.0037, "highest_NQR_line_MHz": 0.0028}}}, "structure": {"origin_choice": 2, "cell": {"a": 3.541, "c": 7.696}, "sites": [["Sc", "2c", 0.25, 0.25, 0.3407], ["Fe", "2a", 0.75, 0.25, 0], ["P", "2c", 0.25, 0.25, 0.7944], ["H", "2b", 0.75, 0.25, 0.5]], "relaxed_in": "r²SCAN", "starting_structure": "a calculated one from the Alexandria database"}, "ground_state": {"method": "r²SCAN", "program": "dft", "energy_above_hull_meV_per_atom": 0, "magnetic_order": "antiferromagnetic", "kind_of_order_is_decided_in_this_method": false}, "notes_on_the_results": {"notes": ["At Fe, P and H, a coarser mesh of k-points may change the gradient by up to a quarter, or by 0.04 × 10²¹ V/m² where it is small.", "The remaining notes are on the crystal's structure and ground state.", "The magnetic order is undecided, since the lowest states are too close to rank with confidence."]}, "run_times": {"this_property": ["r²SCAN single point with electric field gradients, 2 runs (16 atoms, spin-polarised): 20 s (972 k-points) and 41 s (484 k-points) on 16 vCPUs (Intel Xeon)."]}}